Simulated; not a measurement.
{"formula": "C10H12O4", "space_group": "P2_1", "property": "effective masses", "method": {"name": "r²SCAN+rVV10 without spin–orbit coupling or phonons, as the bare bands' conductivity masses, averaged over each edge's carriers at 300 K", "program": "The DFT code and BoltzTraP2 26.3.1"}, "notes": ["A carrier's mass is the harmonic mean over directions.", "The distance to the next band is the least at one k-point, among the states within 0.1 eV of the edge.", "A density-of-states mass gives the effective density of states at 300 K, and can lie under the conductivity mass where a band isn't parabolic.", "Values are capped at 50 mₑ. A heavier mass is only rough, and the interpolation's noise can make it far too light.", "Coordinates of k are in the reciprocal axes of the conventional cell.", "The remaining notes are on the crystal's structure and ground state.", "In a crystal of molecules, the gap in r²SCAN+rVV10 was typically 35 to 45% narrower than by G₀W₀ in our tests."], "caution": "Some of these results are doubtful; see the notes after them.", "values": {"electron_mass_mₑ": 31, "electron_masses_by_direction_mₑ": {"along b": 15, "at 12° from the normal to the bc plane": "over 50", "at 12° from c": "over 50"}, "electron_density_of_states_mass_mₑ": 20, "effective_density_of_conduction_states_at_300_K_per_cm3": 2.2e+21, "conduction_bottom_at": "near k = (0.33, 0, −0.33)", "distance_to_the_next_conduction_band_eV": 0.0, "hole_mass_mₑ": 9.4, "hole_masses_by_direction_mₑ": {"at 2° from a": 5.6, "at 2° from the normal to the ab plane": 11, "along b": 19}, "hole_density_of_states_mass_mₑ": 12, "effective_density_of_valence_states_at_300_K_per_cm3": 1e+21, "valence_top_at": "Γ", "distance_to_the_next_valence_band_eV": 0.0}, "structure": {"cell": {"a": 5.272, "b": 10.737, "c": 8.146, "beta": 107.55}, "sites": [["C", "2a", 0.0625, 0, 0.0656], ["C", "2a", 0.1109, 0.2167, 0.6757], ["C", "2a", 0.162, 0.2254, 0.18], ["C", "2a", 0.1803, 0.052, 0.3889], ["C", "2a", 0.1985, 0.0879, 0.214], ["C", "2a", 0.3151, 0.1141, 0.7005], ["C", "2a", 0.3413, 0.958, 0.0799], ["C", "2a", 0.3499, 0.303, 0.3223], ["C", "2a", 0.37, 0.2614, 0.5026], ["C", "2a", 0.3864, 0.1209, 0.533], ["H", "2a", -0.0221, 0.0742, 0.3904], ["H", "2a", 0.0323, 0.5486, 0.0553], ["H", "2a", 0.0465, 0.7465, 0.8324], ["H", "2a", 0.0692, 0.4292, 0.91], ["H", "2a", 0.1914, 0.2477, 0.0565], ["H", "2a", 0.202, 0.9516, 0.4078], ["H", "2a", 0.2346, 0.0251, 0.7258], ["H", "2a", 0.2957, 0.4016, 0.3061], ["H", "2a", 0.4135, 0.5875, 0.4551], ["H", "2a", 0.4845, 0.1389, 0.812], ["H", "2a", 0.4621, 0.8066, 0.4045], ["H", "2a", 0.4486, 0.7965, 0.6891], ["O", "2a", 0.056, 0.7305, 0.2515], ["O", "2a", 0.1336, 0.2963, 0.5529], ["O", "2a", 0.4473, 0.8801, 0.0175], ["O", "2a", 0.4661, 0.0427, 0.2014]], "relaxed_in": "r²SCAN+rVV10", "starting_structure": "a measured one from the Crystallography Open Database"}, "ground_state": {"method": "r²SCAN+rVV10", "program": "dft", "energy_above_hull_meV_per_atom": 176, "magnetic_order": "none"}, "notes_on_the_results": {"notes": ["Electrons, whose edge lies at a point near k = (0.33, 0, −0.33): 14.6 mₑ along b, 50 at 12° from the normal to the bc plane and 110 at 12° from c, with a harmonic mean of 30.8. Their density-of-states mass, with all bands and valleys, is 19.9 mₑ. At the edge's own wavevector, the next band lies 0.08 eV higher. Among the states within 0.1 eV of the edge, that vertical distance falls to zero.", "HSE06 puts the valence top at zone-boundary point k = (0.5, 0, −0.5), so the holes' masses may differ from these.", "The remaining notes are on the crystal's structure and ground state.", "Its volume ends 7% smaller than in the measured structure from which it began. The calculation leaves out thermal and zero-point expansion."], "on_the_method": {"known_error": "We have no test on crystals of molecules or on bands as narrow as its electrons' and holes', whose masses depend strongly on the functional, and whose real carriers often hop as small polarons."}}, "run_times": {"this_property": ["r²SCAN+rVV10 single point with band energies, 6 runs (52 atoms, 24 k-points): from 13 s (bands at 1 k-point) to 2.2 min (bands at 320 k-points) on 16 vCPUs (Intel Xeon), summing to 6.9 min.", "BoltzTraP2, band interpolation and Boltzmann transport (52 atoms, 8 bands, 375 irreducible k-points): 5 s on 4 vCPUs (AMD EPYC).", "Together these used 1.8 vCPU-hours."]}}